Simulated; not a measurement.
{"fragment": "N", "formula": "N", "covered_by": "CO*, 12 in the cell, or 10.7 a nm²", "face": "Mo(110)", "about": "Part of a network of reactions for the thermal atomic layer deposition of Mo on itself. The slab was cut from the crystal at rev-vdW-DF2's lattice (a = 3.149 Å), and is 6.7 Å thick, with its lowest 50% of atoms held. In rev-vdW-DF2's tests of this slab with Cl, CO and an adatom, a finer k-mesh than the energies' moved an energy of adsorption by up to 0.03 eV (1.5%), a wider cell (where the site was the same) by 0.02 eV (0.8%), and more held layers by 0.02 eV (0.9%), where the percentages are of those energies' mean size. ", "method": "Plane-wave PAW DFT in our DFT code. rev-vdW-DF2 made the structures and vibrations, from starts that learned potentials proposed, and r²SCAN+rVV10, optB88-vdW and RPBE are single points on those structures. optB88-vdW is close kin to rev-vdW-DF2, so their agreement shows little. RPBE has no dispersion, so it binds large fragments too weakly, to the slab and to each other. A star marks what is adsorbed. Energies are electronic, with no zero-point energy unless they say so. PET-MAD ran with D3 dispersion. The slab is Mo64, with its lowest 32 atoms held, in a cell of 1.12 nm² by 22.5 Å, with a dipole correction. Its k-mesh is 2×2 shifted for structures and 3×3 for energies, which are extrapolated from a Gaussian smearing of 0.2 eV. Each energy had a search for lower electronic states. rev-vdW-DF2's also tested for a magnet, and the other methods have spin only where it found one. In a bond or a structure the slab's atoms are marked (s) and the layer's (l), and z is from the slab's highest atom under the layer alone. Atoms count as bonded within 1.22 times the sum of their covalent radii plus 0.1 Å, and hollows of different stacking aren't told apart. Wavenumbers are with the slab held still, so by the reduced mass the stretch of a bond to one of its atoms is too low, by up to about half where that atom is much the lighter. The layer is held still too, so the stretch of a heavy atom's bond to one of its light atoms can be several times too low. The layer's copies are spectators, and whatever the equation names is added to them. Every structure has that same count, which stay whole on the slab but are arranged anew, and its energy is taken against the layer alone, as its own search arranged it, which needn't be the lowest way. What is added can squeeze the spectators into the rest of a small cell, which can cost more than on a wide face at this coverage. Only a metal atom that is added, bare or in a complex, may bond to spectators, and not if one of its ligands is their like. Any other bond to one counts as another species, and so as another step. Whether such a layer would form, or last at a process's temperature, isn't tested here.", "the_layer_alone_in_rev-vdW-DF2": {"copies_by_their_bonds": {"C to 1 Mo": 8, "C to 3 Mo": 4}}, "known_errors": ["Against 9 binding energies of H, O and small molecules on Ru, Rh and Ir, derived from measurements, the mean absolute error was 0.33 eV (29% of the mean size) in rev-vdW-DF2, 0.49 (43%) in r²SCAN+rVV10, 0.33 (29%) in optB88-vdW and 0.29 (25%) in RPBE. In rev-vdW-DF2, all of them were too strong. RPBE's error is mostly that of NH₃ and two alkanes, which it binds too weakly or not at all. In rev-vdW-DF2, 7 differences between them of over 0.2 eV (0.61 on average) were 25% off, and 100% had the right sign. So rev-vdW-DF2 missed our pass mark (0.2 eV and 25%, with differences under 50% off and 85% right in sign). Trends between faces are barely tested. No measured case had a halogen, a precursor or a large ligand, or was on Mo or a compound.", "That check is of clean faces. Among spectators only two values were checked, water's binding among O on Ru and CO's barrier to burning among O on Rh (with 0.44 of a layer, against the measured 0.5), and the mean absolute error was 0.18 eV (20% of the mean size) in rev-vdW-DF2, 0.33 (37%) in r²SCAN+rVV10, 0.18 (21%) in optB88-vdW and 0.27 (30%) in RPBE. These are too few for a pass.", "A lower arrangement may exist. A fragment that is no step's reactant has seldom had such a start.", "Of 161 random states and tops on covered faces, a search twice as long from another seed found one lower by over 0.1 eV for 29 (18%), by 1.12 eV at most, and only a higher one for 25. It found one for 1 of the 2 that had none.", "In 14 random cases with no spin in the narrower cells, VASP's r²SCAN+rVV10 gave the saddles' heights over their two ends within 0.008 eV of this program's on average (1.0% of their mean size), and 0.04 eV at worst."], "search": "The learned potential PET-MAD relaxed 72 starts, and then 32 changes to the lowest. Some were set aside, as it bonded to a spectator (12 starts); a spectator broke up (4 starts); a spectator rose out of contact with the slab (1 start). Another learned potential relaxed the lowest again. DFT relaxed 5 of the proposed structures.", "reaction": "NH3(g) → N* + 1.5 H2(g)", "its_energy_eV": {"covered": {"rev-vdW-DF2": 0.0, "r²SCAN+rVV10": 0.0, "optB88-vdW": -0.03, "RPBE": 0.57, "range": "0.60 eV, 400% of their mean size (0.03 eV without RPBE)", "signs": "too near zero to tell"}, "clean": {"rev-vdW-DF2": -0.95, "r²SCAN+rVV10": -0.95, "optB88-vdW": -1.01, "RPBE": -0.59}}, "rise_from_the_clean_face_eV": {"rev-vdW-DF2": 0.94, "r²SCAN+rVV10": 0.95, "optB88-vdW": 0.98, "RPBE": 1.15, "range": "0.21 eV, 21% of their mean size (0.04 eV without RPBE)", "signs": "agree"}, "in_rev-vdW-DF2": {"bonded": "N to 3 Mo", "bonded_on_the_clean_face": "N to 3 Mo", "bonds_to_the_slab_Å": {"N1–Mo(s)": [1.95, 1.95, 2.03]}, "bader_charge_e": -1.11, "work_function_eV": {"the_layer_alone": 6.63, "with_it": 6.59}, "wavenumbers_cm-1": "462 469 569", "to_the_nearest_spectators_Å": ["N1–C(l) 2.49", "N1–C(l) 2.61", "N1–C(l) 3.58"], "structure_Å": "N1 0.00 0.00 1.06; Mo(s) -0.35 -1.59 0.00; Mo(s) -1.41 1.00 -0.01; Mo(s) 1.38 0.86 -0.01; C(l) 1.90 -1.35 1.94; C(l) -2.01 1.45 1.88; C(l) -0.35 -3.51 1.66"}, "run_times": ["a search for a fragment's layers with the learned potential PET-MAD (104 atoms): 2,762 s on 16 vCPUs (AMD EPYC).", "anneals by molecular dynamics, and relaxations with a learned potential, and not DFT (88 atoms): 91 s on one shared H100.", "relaxations with a learned potential, and not DFT, 2 runs (88 to 89 atoms): 1 to 2 s each on one shared H100.", "rev-vdW-DF2 relaxation of a slab in our DFT code, 9 runs (88 to 89 atoms): 81 to 437 s each on 16 vCPUs (AMD EPYC, Intel Xeon).", "rev-vdW-DF2 single point on a slab in our DFT code, with a search for lower electronic states, 3 runs (88 to 89 atoms): 35 to 477 s each on 16 vCPUs (AMD EPYC, Intel Xeon).", "a search for a fragment's poses with the learned potential PET-MAD (65 atoms): 31 s on 16 vCPUs (AMD EPYC).", "a search for a fragment's poses among spectators with the learned potential PET-MAD (89 atoms): 814 s on 16 vCPUs (Intel Xeon).", "r²SCAN+rVV10 single point on a slab in our DFT code, with a search for lower electronic states, 2 runs (88 to 89 atoms): 128 to 129 s each on 16 vCPUs (AMD EPYC).", "optB88-vdW single point on a slab in our DFT code, with a search for lower electronic states, 2 runs (88 to 89 atoms): 55 to 108 s each on 16 vCPUs (AMD EPYC, Intel Xeon).", "RPBE single point on a slab in our DFT code, with a search for lower electronic states, 2 runs (88 to 89 atoms): 42 s each on 16 vCPUs (AMD EPYC).", "rev-vdW-DF2 force constants of an adsorbate by finite differences in our DFT code (89 atoms): 100 s on 16 vCPUs (AMD EPYC)."]}